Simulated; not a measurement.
{"what": "The least recoil energy that knocks F off a surface, as in sputtering and in the ion step of plasma atomic layer etching", "surface": "bare Si(100), with buckled dimers (p(2×2)), then modified (added F: 6 in the cell, or 5.1 per nm²)", "kick": "It's given to the F atom, along the outward normal.", "series": "Other records change the material, its ending, the modifier, its coverage, the kicked atoms or the angle.", "method": "Born–Oppenheimer molecular dynamics in plane-wave PAW DFT, with r²SCAN in VASP, a cutoff of 400 eV and no dipole correction. It has a shifted 2×2 mesh, Gaussian smearing of 0.08 eV, whose free energy it follows, and the PAW files F, H and Si.", "search": "The kicked atoms are given one common velocity, and the rest start still, at 0 K. Velocity Verlet moves them on VASP's forces, with no thermostat and a time step that keeps each move under about 0.1 Å. As bonds stretch, the electrons are solved again from spin-polarised starts, and a lower state is taken. A trial near the threshold then goes back to about where that state became the lower. The energy that it still gains is added to the outward motion of the kicked atoms and their ligands. A trial ends once the leading atom has turned back, or has come clear, with whatever it carries, by 2.5 Å more than the covalent radii's sum and at least 4 Å, or by 0.8 Å less once it's over the whole slab and pulled by under 0.2 eV/Å. One that does neither in 1.6 ps or 700 steps, or that nears the slab's next image, counts as not leaving. One that is clear counts as leaving if it has energy to spare. That is its kinetic energy along the normal, less the binding that remains and the numerical drift of the total energy, of which a hot molecule, or one with atoms that weren't kicked, is charged only its rise's share. The binding comes from the slab and the fragment calculated apart, each neutral and as it stands. Kicks are tried until one that takes it off and one that doesn't lie within 6%. That assumes that a stronger kick never does less, which can fail where the atom runs into others or can take them with it. Where that seemed likely, a weaker kick was tried too.", "limits": "This is one site and one direction, and counts only the first flight. What leaves is taken to be neutral, and the electrons stay in their lowest state that was found. Their total spin is free to change, which a real flight may be too quick for, and would then cost more. There are no vibrations, which would spread the threshold, and no spin–orbit coupling, which would lower it for a heavy open-shell atom. It isn't the ion energy at which sputtering begins, since an ion passes on only part of its energy, and that has to be turned outwards.", "check_against_measurements": "Three thresholds in r²SCAN were checked against electron-beam damage. A threshold's largest part is the energy to free an atom, which was checked by 24 elements' cohesive energies, without zero-point or spin–orbit terms. In r²SCAN those are a mean of 0.36 eV (6%) off, and the differences between elements 0.51 eV (25%), of which 94% have the right sign. The three thresholds meet the marks that were set beforehand, but those differences miss theirs, of 20%, so a comparison between elemental solids is rough. Its bonds to other elements weren't checked.", "slab": "F₆H₁₆Si₅₆, over 118 Å². The slab was cut from the bulk crystal, with 7 atomic layers and an H-capped back. The lowest 2 layers and their H are held. Of the surface before its modification: The p(2×2) buckling stands in for the real face's closely related c(4×2). The modified layer is the lowest, in r²SCAN+rVV10 in our DFT code, of those that learned potentials proposed after 5,189 trial structures. A plasma leaves a layer that is less ordered, and often thicker. Its lattice is r²SCAN+rVV10's, from our DFT code. Its free atoms were relaxed in r²SCAN in VASP, to a largest force of 0.04 eV/Å.", "threshold_in_r²SCAN": {"eV": 6.78, "between_eV": [6.528, 6.887], "found": "where the spare energy vanishes, by interpolation", "the_F_leaves_just_above_it_as": "F", "ratio_to_the_frozen_removal_energy": 1.19}, "the_kicked_atoms": {"about": "In r²SCAN, before the kick. Bonds are judged by distance, up to 1.25 times the covalent radii's sum, but none is counted between a compound's cations, and only one for an H on a non-metal. Bader's charges scatter by about 0.1 e between like atoms, and divide a bond between the host's own atoms unreliably.", "kicked_mass_Da": 19.0, "depth_of_the_F_under_the_highest_atom_Å": 0.0, "bonds_to_the_rest_Å": {"F–Si": [1.61]}, "Bader_charges_e": {"the_kicked_F": -0.85, "mean_of_the_atoms_that_hold_it": {"Si": 0.83}}, "the_slab's_gap_on_these_k_points_eV": 1.04}, "frozen_removal_energy": {"about": "The energy to take the kicked atoms far away with every atom frozen, theirs and the slab's, as single points on the r²SCAN structure. The slab and the free atoms are each neutral, and each the lowest that a few starting spins led to. The other methods start from r²SCAN's electronic states, and only rVV10 has long-range dispersion. Nothing relaxes, so it's more than a desorption energy.", "eV": {"r²SCAN": 5.72, "r²SCAN+rVV10": 5.76, "PBEsol": 6.08, "RPBE": 5.5, "HSE06": 5.62}, "the_methods": "agree that it costs energy", "spread_eV": 0.58, "spread_%_of_r²SCAN's": 10.2, "moments_in_r²SCAN_μB": {"free F": 1, "the slab that is left": 1.0}}, "trials_in_r²SCAN": [{"kick_eV": 6.528, "outcome": "F comes clear, but would fall back", "after_fs": 101, "steps_calculated": 46, "highest_rise_Å": 3.08, "kinetic_energy_along_the_normal_eV": 0.12, "binding_that_remains_eV": 0.5, "spare_eV": -0.45, "gained_by_changes_of_spin_state_eV": 0.04, "drift_of_the_total_energy_%_of_the_kick": 1.1}, {"kick_eV": 6.887, "outcome": "F leaves", "after_fs": 67, "steps_calculated": 38, "highest_rise_Å": 2.95, "kinetic_energy_along_the_normal_eV": 0.74, "binding_that_remains_eV": 0.5, "spare_eV": 0.18, "gained_by_changes_of_spin_state_eV": 0.01, "drift_of_the_total_energy_%_of_the_kick": 1.0}, {"kick_eV": 8.308, "outcome": "F leaves", "after_fs": 50, "steps_calculated": 35, "highest_rise_Å": 3.1, "kinetic_energy_along_the_normal_eV": 2.36, "binding_that_remains_eV": 0.44, "spare_eV": 1.9, "gained_by_changes_of_spin_state_eV": 0.11, "drift_of_the_total_energy_%_of_the_kick": 0.3}], "the_slowest_flight_that_left": {"about": "In r²SCAN, after the kick of 6.887 eV. The rise, the kinetic energy and the pull are along the normal, for the centre of mass of the kicked atoms with any ligands that hung on them, less any that have broken away. Their moment is that within the PAW spheres, which hold only part of it.", "columns": ["fs", "rise_Å", "kinetic_energy_eV", "the_cell's_potential_energy_eV", "pull_back_eV_per_Å", "moment_μB"], "rows": [[6.74, 0.53, 5.22, 1.63, 4.13, 0.0], [14.88, 1.06, 3.26, 3.35, 3.14, 0.0], [25.3, 1.58, 1.89, 4.56, 1.96, 0.34], [36.26, 2.02, 1.25, 5.27, 1.13, 0.49], [52.2, 2.53, 0.87, 5.72, 0.43, 0.54]], "hardest_pull_eV_per_Å": 4.13, "at_a_rise_of_Å": 0.53, "as_F_comes_clear": {"angle_from_the_normal_deg": 18, "kinetic_energy_of_its_sideways_motion_eV": 0.08, "kinetic_energy_of_the_slab_eV": 0.35, "largest_move_of_an_atom_of_the_slab_Å": 0.52}}, "least_energy_of_a_particle_that_could_give_the_kick": {"about": "By the kinematics of one elastic head-on collision, from the r²SCAN threshold. They hold only for one direct hit from behind the atom, as by an electron that has crossed a thin foil, and aren't thresholds for a plasma's ions.", "an_ion_eV": {"He": 11.8, "Ne": 6.79, "Ar": 7.77, "Kr": 11.3, "Xe": 15.4}, "an_electron_keV": 55.7}, "tests_of_the_method": {"The frozen removal energy in r²SCAN on a Γ-centred 3×3 mesh": {"eV": 5.72, "difference_eV": 0.0, "difference_%": 0.0}}, "structure": {"about": "In Å, with atoms counted from 0.", "cell": [[10.872, 0.0, 0.0], [0.0, 10.872, 0.0], [0.0, 0.0, 24.4]], "symbols": ["Si", "Si", "Si", "Si", "Si", "Si", "Si", "Si", "Si", "Si", "Si", "Si", "Si", "Si", "Si", "Si", "H", "H", "H", "H", "H", "H", "H", "H", "H", "H", "H", "H", "H", "H", "H", "H", "Si", "Si", "Si", "Si", "Si", "Si", "Si", "Si", "Si", "Si", "Si", "Si", "Si", "Si", "Si", "Si", "Si", "Si", "Si", "Si", "Si", "Si", "Si", "Si", "Si", "Si", "Si", "Si", "Si", "Si", "Si", "Si", "Si", "Si", "Si", "Si", "Si", "Si", "Si", "Si", "F", "F", "F", "F", "F", "F"], "positions": [[5.436, 5.436, 2.928], [8.154, 8.154, 2.928], [5.436, 0.0, 2.928], [8.154, 2.718, 2.928], [0.0, 5.436, 2.928], [2.718, 8.154, 2.928], [0.0, 0.0, 2.928], [2.718, 2.718, 2.928], [9.513, 6.795, 4.287], [1.359, 9.513, 4.287], [9.513, 1.359, 4.287], [1.359, 4.077, 4.287], [4.077, 6.795, 4.287], [6.795, 9.513, 4.287], [4.077, 1.359, 4.287], [6.795, 4.077, 4.287], [4.622, 4.638, 2.007], [6.25, 6.233, 2.007], [7.356, 7.339, 2.007], [8.951, 8.968, 2.007], [4.644, 10.056, 2.0], [6.227, 0.815, 2.0], [7.338, 1.927, 2.0], [8.969, 3.509, 2.0], [0.791, 6.251, 2.0], [10.08, 4.62, 2.0], [3.533, 8.945, 2.0], [1.903, 7.362, 2.0], [0.814, 0.798, 2.007], [10.057, 10.074, 2.007], [1.92, 1.904, 2.007], [3.515, 3.532, 2.007], [8.17, 5.416, 5.642], [0.026, 8.128, 5.649], [8.147, 0.007, 5.647], [10.845, 2.753, 5.64], [2.701, 5.453, 5.647], [5.4, 8.181, 5.64], [2.738, 10.855, 5.642], [5.459, 2.695, 5.646], [1.365, 6.789, 7.082], [4.064, 9.511, 7.084], [1.363, 1.38, 6.908], [4.08, 4.073, 6.934], [6.773, 6.79, 6.908], [9.522, 9.503, 6.949], [6.805, 1.349, 7.065], [9.514, 4.09, 7.084], [-0.005, 5.452, 8.491], [2.702, 8.159, 8.49], [0.045, -0.001, 8.246], [2.72, 2.716, 8.256], [5.438, 5.433, 8.256], [8.154, 8.109, 8.246], [5.444, 10.87, 8.46], [8.155, 2.71, 8.46], [4.136, 6.734, 9.734], [6.829, 9.417, 9.727], [4.024, 1.409, 9.725], [6.746, 4.13, 9.725], [9.479, 6.903, 9.766], [1.251, 9.547, 9.766], [9.608, 1.325, 9.727], [1.42, 4.018, 9.734], [3.232, 4.923, 10.931], [5.957, 7.605, 10.942], [2.237, 0.466, 10.928], [4.941, 3.213, 10.923], [7.688, 5.918, 10.928], [10.471, 8.555, 11.165], [8.919, 10.106, 10.485], [0.549, 2.197, 10.942], [5.575, 8.014, 12.453], [8.054, 5.509, 12.445], [0.14, 2.58, 12.454], [2.843, 5.311, 12.446], [5.341, 2.813, 12.432], [2.645, 0.099, 12.445]], "held_atoms": [0, 1, 2, 3, 4, 5, 6, 7, 8, 9, 10, 11, 12, 13, 14, 15, 16, 17, 18, 19, 20, 21, 22, 23, 24, 25, 26, 27, 28, 29, 30, 31], "kicked_atoms": [72], "direction_of_the_kick": [0, 0, 1], "moves_of_over_0.2_Å_by_the_end_of_the_trial_at_6.887_eV": {"Si 56": [0.1, 0.09, 0.22], "Si 57": [-0.09, -0.09, 0.25], "Si 65": [-0.06, 0.07, 0.51], "F 72": [0.36, -0.34, 2.95]}}, "run_times": ["r²SCAN relaxation in VASP (78 atoms): 415 s on 32 vCPUs (AMD EPYC).", "single point in VASP (r²SCAN), 7 runs (77 to 78 atoms): 112 to 429 s each on 32 vCPUs (AMD EPYC, Intel Xeon).", "single points of a free atom or molecule in VASP, in several spin states (r²SCAN) (1 atoms): 45 s on 16 vCPUs (AMD EPYC).", "a leg of a r²SCAN trajectory in VASP, 7 runs (78 atoms): 838 to 5,267 s each on 32 vCPUs (AMD EPYC, Intel Xeon).", "single points in VASP (r²SCAN, r²SCAN+rVV10, PBEsol, RPBE), 2 runs (77 to 78 atoms): 194 to 278 s each on 32 vCPUs (AMD EPYC, Intel Xeon).", "single points of a free atom or molecule in VASP, in several spin states (r²SCAN, r²SCAN+rVV10, PBEsol, RPBE) (1 atoms): 59 s on 16 vCPUs (AMD EPYC).", "r²SCAN single point in VASP, with Bader's charges by critic2 (78 atoms): 71 s on 32 vCPUs (AMD EPYC).", "single points in VASP (r²SCAN, HSE06), 2 runs (77 to 78 atoms): 607 to 1,743 s each on 32 vCPUs (AMD EPYC, Intel Xeon).", "single points of a free atom or molecule in VASP, in several spin states (r²SCAN, HSE06) (1 atoms): 47 s on 16 vCPUs (AMD EPYC)."]}